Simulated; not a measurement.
{"formula": "CaLaCuSe2S", "space_group": "Cmcm", "property": "relaxed structure and formation energy", "method": {"name": "r²SCAN", "program": "dft", "known_error": "On compounds other than oxides and halides in our tests, it missed measured formation enthalpies by 0.06 eV per atom and volumes by 1.6% on average. Its competing phases and elements may have used any of our builds. Put on one zero, their energies agreed within 0.13 meV per atom in nine of ten, but about one magnetic run in fifty ended in another state."}, "notes": ["The hull is built from a list of measured and predicted phases of these elements, in the same method. Most of those were relaxed by a learned potential and then loosely by DFT, which in a few left the potential's cell as it was.", "In our tests the cohesive energies of 22 transition metals missed by 0.4 eV per atom on average, and a compound carries its elements' errors in proportion.", "Our list of phases has no other structure of this formula, so none was compared.", "r²SCAN puts Cu's and Ag's filled d levels too high, so such a compound's gap is typically 0.6 to 1.1 eV too narrow, and can close."], "caution": "Some of these results are doubtful; see the notes after them.", "structure": {"cell": {"a": 4.055, "b": 12.943, "c": 10.976}, "sites": [["Ca", "4c", 0, 0.2576, 0.25], ["La", "4a", 0, 0, 0], ["Cu", "4c", 0, 0.5228, 0.25], ["Se", "8f", 0, 0.3496, 0.5848], ["S", "4c", 0, 0.9208, 0.25]], "relaxed_in": "r²SCAN", "before_relaxation": {"source": "a calculated one from the Open Quantum Materials Database", "space_group": "Cmcm", "cell": {"a": 4.022, "b": 13.145, "c": 10.745}, "sites": [["Ca", "4c", 0, 0.2598, 0.25], ["La", "4a", 0, 0, 0], ["Cu", "4c", 0, 0.5244, 0.25], ["Se", "8f", 0, 0.3477, 0.5813], ["S", "4c", 0, 0.9205, 0.25]]}}, "values": {"formation_energy_eV_per_atom": -1.796, "energy_above_hull_meV_per_atom": 74, "cohesive_energy_eV_per_atom": 4.78, "band_gap_eV": 1.42, "gap_is_direct": false, "least_direct_gap_eV": 1.67, "density_g_per_cm3": 4.99, "volume_Å3_per_atom": 24.0, "magnetic_order": "none", "dimensions_of_bonding": 3, "is_polar": false, "nearest_neighbours_Å": {"Cu–S": 2.42, "Cu–Se": 2.45, "Ca–S": 2.93, "La–S": 2.93}, "neighbours": {"Ca": "2 S at 2.93 Å and 4 Se at 3.05 Å [CaS₂Se₄ trigonal prism]", "La": "2 S at 2.93 Å, 4 Se at 2.96 Å and 4 Cu at 3.42 Å [LaS₂Se₄ octahedron, angles 86 to 94°]", "Cu": "2 S at 2.42 Å, 2 Se at 2.45 Å, 4 La at 3.42 Å and 1 Ca at 3.43 Å [CuS₂Se₂ tetrahedron, angles 95 to 114°]", "Se": "1 Cu at 2.45 Å, 2 La at 2.96 Å and 2 Ca at 3.05 Å", "S": "2 Cu at 2.42 Å (114° apart), 2 Ca at 2.93 Å and 2 La at 2.93 Å"}, "lowest_mixture_of_other_formulas": [{"formula": "LaCuSeS", "space_group": "P2_1/c", "share_of_atoms": 0.667, "formation_energy_eV_per_atom": -1.643, "structure_is_by_analogy": true}, {"formula": "CaSe", "space_group": "Fm-3m", "share_of_atoms": 0.333, "formation_energy_eV_per_atom": -2.324, "structure_is_from": "the Materials Project"}], "energy_above_that_mixture_meV_per_atom": 74}, "notes_on_the_results": {"notes": ["A learned potential took the relaxation's first steps, and DFT finished it. Its relaxation looked for no distortion of lower symmetry, except any that an order of spins or orbitals brings. A separate calculation of its harmonic phonons, in the same method, gave an imaginary mode. That may mean that the crystal would distort at 0 K. These values are for the structure as given.", "Through its 4 Se and 2 S, Ca shares faces with 2 Ca, edges with 2 La and 3 Cu, and corners with 8 La and 2 Cu. Through its 4 Se and 2 S, La shares edges with 2 Ca, 2 La and 4 Cu, and corners with 8 Ca and 2 La (La–S–La 139°). Through its 2 Se and 2 S, Cu shares edges with 3 Ca and 4 La, and corners with 2 Ca and 2 Cu (Cu–S–Cu 114°).", "The formation energy is relative to fcc Ca, double hcp La, fcc Cu, trigonal Se and orthorhombic S₈.", "No moments survive from a start with parallel spins.", "The band gap is indirect, from Γ to the zone-boundary point k = (0, 1, 0). The least direct gap lies at a point near k = (0, 0.67, 0). Here k is in the reciprocal axes of the conventional cell."]}, "run_times": {"relaxation_and_ground_state": ["The learned potential PET-MAD, first guess at the structure, which DFT may not use (12 atoms): 21 s on 4 vCPUs (AMD EPYC).", "r²SCAN single point, 2 runs (12 atoms): 20 s (162 k-points) and 23 s (48 k-points, spin-polarised) on 4 vCPUs (AMD EPYC).", "r²SCAN relaxation (12 atoms, 48 k-points, 4 steps): 19 s on 4 vCPUs (AMD EPYC).", "r²SCAN single point with band energies, 2 runs (12 atoms, 48 k-points): 16 s (bands at 16 k-points) and 24 s (bands at 51 k-points) on 4 vCPUs (AMD EPYC).", "Together these used 8.2 vCPU-minutes."]}}